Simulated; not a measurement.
{"formula": "LaSbS2Br2", "space_group": "P2_1/c", "property": "relaxed structure and ground state", "method": {"name": "PBE", "program": "dft", "in_general": "The crystal is relaxed with density functional theory in a plane-wave PAW code, using PBE, a GGA functional, with spin. DFT starts from a learned potential's guess (PET-MAD or PET-OMat) where that lies near the starting structure, and from the starting structure too where the guess goes far. A few collinear magnetic orders are tried wherever a moment survives, and the relaxation keeps the starting symmetry unless such an order lowers it. All this is at 0 K, for perfectly ordered crystals, without zero-point energy, spin–orbit coupling, a Hubbard U or long-range dispersion forces."}, "values": {"volume_Å3_per_atom": 30.62, "density_g_per_cm3": 4.38, "formation_energy_eV_per_atom": -1.329, "band_gap_eV": 2.18, "least_direct_gap_eV": 2.21, "magnetic_order": "none"}, "structure": {"cell": {"a": 8.775, "b": 9.388, "c": 18.347, "beta": 103.49}, "sites": [["La", "4e", 0.1149, 0.1329, 0.2378], ["La", "4e", 0.3779, 0.6283, 0.2549], ["Sb", "4e", 0.221, 0.663, 0.9355], ["Sb", "4e", 0.2261, 0.042, 0.9447], ["S", "4e", 0.0193, 0.6483, 0.4401], ["S", "4e", 0.1584, 0.669, 0.7995], ["S", "4e", 0.1616, 0.0642, 0.8083], ["S", "4e", 0.4259, 0.6481, 0.4414], ["Br", "4e", 0.0585, 0.6243, 0.1335], ["Br", "4e", 0.341, 0.5588, 0.6645], ["Br", "4e", 0.3445, 0.177, 0.6715], ["Br", "4e", 0.4195, 0.126, 0.3625]], "relaxed_in": "PBE", "starting_structure": "a measured one from the Crystallography Open Database", "before_relaxation": {"space_group": "P2_1/c", "cell": {"a": 8.785, "b": 9.236, "c": 17.372, "beta": 104.09}, "sites": [["La", "4e", 0.1139, 0.1351, 0.2366], ["La", "4e", 0.3776, 0.6301, 0.2555], ["Sb", "4e", 0.2269, 0.6602, 0.946], ["Sb", "4e", 0.2304, 0.0446, 0.9536], ["S", "4e", 0.027, 0.6493, 0.4481], ["S", "4e", 0.1606, 0.666, 0.804], ["S", "4e", 0.1632, 0.0655, 0.8117], ["S", "4e", 0.4266, 0.6484, 0.448], ["Br", "4e", 0.0549, 0.6247, 0.1274], ["Br", "4e", 0.3385, 0.5607, 0.6593], ["Br", "4e", 0.3421, 0.1756, 0.6652], ["Br", "4e", 0.4224, 0.1276, 0.3679]]}}, "measured": ["Measured at an unlisted temperature: a = 8.785 Å, b = 9.236 Å, c = 17.372 Å and β = 104.09° (Gout et al., Journal of Solid State Chemistry 158, 218, 2001; COD 1526152). The relaxed volume is 7.5% larger. In the measured cell, the relaxed fractional coordinates put every atom within 0.18 Å of its measured place."], "notes_on_the_results": {"notes": ["Relaxed LaSbS₂Br₂: space group P2_1/c, 48 atoms in the primitive cell, 30.62 Å³ per atom, 4.38 g/cm³", "Neighbours: La1 has 5 S at 2.99 to 3.20 Å and 4 Br (2 at 3.09, 1 at 3.14 and 1 at 3.20 Å). La2 has 3 S (1 at 2.95, 1 at 2.96 and 1 at 3.35 Å) and 6 Br at 3.09 to 3.35 Å. Sb1 and Sb2 have 3 S at 2.43 to 2.53 Å [SbS₃ trigonal pyramid]. S1 and S4 have 2 Sb at 2.51 to 2.53 Å (90° apart) and 1 La at 3.20 to 3.35 Å. S2 and S3 have 1 Sb at 2.43 to 2.44 Å and 3 La at 2.95 to 3.11 Å. Br1 and Br4 have 2 La at 3.09 to 3.15 Å (89 to 91° apart). Br2 has 3 La (1 at 3.11, 1 at 3.20 and 1 at 3.35 Å). Br3 has 3 La (1 at 3.09, 1 at 3.14 and 1 at 3.23 Å). The shortest Sb–Sb distance is 3.56 Å.", "The strongest bonds, judged by their lengths, form layers, and the shortest contact between those is Sb–S at 3.42 Å.", "Formation energy: −1.329 eV per atom, from double hcp La (space group P6_3/mmc), rhombohedral Sb (space group R-3m), orthorhombic S₈ (space group Fddd) and solid Br₂ (space group Cmce).", "Magnetism: no moments survive from a start with parallel spins.", "Band gap (PBE): 2.18 eV, indirect, from a point near k = (0.5, 0.25, 0) to a point near k = (0.22, 0, −0.5). At their nearest, the two edges' k-points lie 0.29 Å⁻¹ apart. The least direct gap is 2.21 eV, at a point near k = (0.22, 0, −0.54). Here k is in the reciprocal axes of the conventional cell."]}, "run_times": {"this_calculation": ["The learned potential PET-MAD, first guess at the structure, which DFT may not use (48 atoms): 16 s on 4 vCPUs (AMD EPYC).", "PBE single point (48 atoms, 12 k-points, spin-polarised): 17 s on 16 vCPUs (AMD EPYC).", "PBE relaxation, 2 runs (48 atoms): 69 s (36 k-points, 2 steps) and 88 s (12 k-points, 10 steps) on 16 vCPUs (Intel Xeon).", "PBE single point with band energies, 3 runs (48 atoms, 9 k-points): from 59 s (bands at 37 k-points) to 66 s (bands at 44 k-points) on 16 vCPUs, summing to 3.1 min.", "Together these used 97 vCPU-minutes."]}}